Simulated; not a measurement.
{"formula": "LaRhSn", "space_group": "Pnma", "property": "Bader charges", "method": {"name": "r²SCAN, with Bader's analysis of the density", "program": "our DFT code", "known_error": "In our tests on over 100 crystals, our DFT code's and VASP's mean charges of an element differed by 0.01 e in the median, and by about 0.3 e at most, in perchlorates, where our DFT code's match a calculation with all the electrons."}, "notes": ["A Bader charge is not an oxidation state: in a salt it's usually smaller, and in an alloy it also counts how the atoms share the space.", "Our own script averages the atoms' charges, and gives any maximum of the density on a bond between two like atoms of a non-metal or metalloid to those atoms.", "Electrons between the atoms, as in an electride, count as an atom's unless the density has a maximum there.", "The values leave out spin–orbit coupling."], "structure": {"cell": {"a": 7.364, "b": 4.796, "c": 7.898}, "sites": [["La", "4c", 0.0432, 0.25, 0.1764], ["Rh", "4c", 0.2722, 0.25, 0.9055], ["Sn", "4c", 0.1484, 0.25, 0.5767]], "relaxed_in": "r²SCAN", "starting_structure": "a calculated one from the Alexandria database"}, "values": {"mean_charges_e": {"La": 1.36, "Rh": -1.21, "Sn": -0.15}, "mean_basin_volumes_Å3": {"La": 22.2, "Rh": 23.8, "Sn": 23.7}}, "ground_state": {"method": "r²SCAN", "program": "our DFT code", "energy_above_hull_meV_per_atom": 0, "magnetic_order": "none"}, "run_times": {"this_property": ["Our DFT code, r²SCAN single point with Bader charges (12 atoms, 320 k-points): 21 s on 16 vCPUs (AMD EPYC)."]}}